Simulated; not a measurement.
{"formula": "Ta4FeC2", "space_group": "Cmcm", "property": "magnetocrystalline anisotropy and orbital moments", "method": {"name": "r²SCAN with spin–orbit coupling, in the projected form, by second variation, summed by tetrahedra", "program": "dft", "known_error": "On 20 ferromagnetic metals in our tests, given their measured structures and orders, it had the measured easy direction for 16 and the anisotropy constant within a factor of two for 10, but another order can reverse its sign. r²SCAN has no unique form for spins that can tilt. On 60 random magnets with small cells, in the DFT code but with smearing, older PAW data and coarser k-meshes, the spin–orbit part in its multicollinear form, which we trust less, differed from the projected form's by a median of 21%, and had the other sign for 6. In the projected form, second variation came within 10% of self-consistent runs for 56 of the 58 of those that had both."}, "notes": ["With so heavy an element, second variation can be a third off a self-consistent result.", "The anisotropy is for 0 K, and includes the dipolar energy. We haven't tested the orbital moments against measurements.", "An element's sites are numbered as they come in the structure.", "The remaining notes are on the crystal's structure and ground state.", "r²SCAN puts the magnetic metals Cr, Fe and Co too low in energy beside many of their compounds, so one that has been made can seem unstable, most of all where that element is among its competing phases.", "r²SCAN can give a metal moments that are too large, or that the real one lacks, and can choose the wrong order."], "structure": {"cell": {"a": 3.153, "b": 10.592, "c": 11.136}, "sites": [["Ta", "4a", 0, 0, 0], ["Ta", "4c", 0, 0.4278, 0.25], ["Ta", "8f", 0, 0.2697, 0.611], ["Fe", "4c", 0, 0.1092, 0.25], ["C", "8f", 0, 0.3648, 0.0618]], "relaxed_in": "r²SCAN", "starting_structure": "a calculated one from the Alexandria database"}, "values": {"anisotropy_constant_MJ_per_m3": 1.27, "anisotropy_energy_meV_per_magnetic_atom": 0.73, "easy_axis": "b", "hard_axis": "c", "direction_is_clear_of_the_k_point_error": true, "spin_magnetisation_T": 0.18, "orbital_moments_μB": {"spins along b": {"Ta1": -0.004, "Ta2": -0.002, "Ta3": 0.002, "Fe": 0.098}, "spins along a": {"Ta1": -0.007, "Ta2": -0.01, "Ta3": -0.008, "Fe": 0.104}}}, "ground_state": {"method": "r²SCAN", "program": "dft", "energy_above_hull_meV_per_atom": 104, "magnetic_order": "ferromagnetic"}, "notes_on_the_results": {"notes": ["Spin–orbit coupling is added to the collinear state by second variation. In r²SCAN the spin moments within atomic spheres are Ta1 0.03, Ta2 −0.08, Ta3 −0.04, Fe 1.68 μB.", "The easiest direction is b. Spins along a cost 0.73 meV per magnetic atom more, and along c, the hardest, 2.43. The barrier between the first two is K = 1.27 MJ/m³, to within about 0.07 from the k-points and how they are summed.", "In meV per magnetic atom, the energy along a less that along b is made of +0.73 from spin–orbit coupling in second variation with smearing, +0.01 from removing the smearing and −0.01 from the dipolar fields between the atoms (without a sample's shape). Half the change in each element's spin–orbit energy is Ta +0.84, Fe −0.01, C +0.00. That splits what two elements cause together equally between them, and would add up to the first part if second order were exact.", "Orbital moments are means over a site's atoms, projected on orthogonalised (Löwdin) atomic orbitals, in second variation, and positive where parallel to the atom's spin.", "The anisotropy field 2|K|/M would be 18.0 T and the hardness 7.13, but no field, magnetic hardness or energy product is given as a value where μ₀M is under 0.2 T.", "The dipolar part is summed over the spin density of the run without spin–orbit coupling. It leaves out each atom's field on itself, taking an atom to be all the points that lie nearest to it.", "In its projected form, r²SCAN sees the spin density only along the direction that is being tested, so a tilt of the spins away from that direction has no exchange field.", "The finest k-mesh has 5,184 points. The directions' energies are summed on it by tetrahedra, which have no smearing but converge more slowly with the k-mesh. The density, the spin and orbital moments and the elements' shares have a Gaussian smearing of 0.1 eV. The PAW data and the cutoff, of 561 eV, are the defaults of the DFT code."]}, "run_times": {"this_property": ["r²SCAN single point (14 atoms, 192 k-points, spin-polarised): 32 s on 8 vCPUs (Intel Xeon).", "NumPy and SciPy, dipolar sum over the spin density: 5 s on 8 vCPUs (Intel Xeon).", "r²SCAN single point with force-theorem magnetic anisotropy, continued from the converged state, 3 runs (14 atoms, 192 k-points, spin-polarised): from 2.4 min to 14 min (5,184-point k-mesh for the non-self-consistent bands) on 8 vCPUs (Intel Xeon), summing to 23 min.", "Together these used 3.1 vCPU-hours."]}}